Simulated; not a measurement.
{"formula": "RhPt2Ag", "space_group": "P4/mmm", "property": "magnetic ground state among collinear orders", "method": {"name": "r²SCAN", "program": "dft", "known_error": "On metals with no moment on V to Ni or in an f shell in our tests, it told rightly whether a magnet has a net moment or is an antiferromagnet in 4 of 7, gave moments to 7 of 18 that have no magnetic order, and made weak magnets' moments several times too large. Its competing phases and elements may have used any of our builds. Put on one zero, their energies agreed within 0.13 meV per atom in nine of ten, but about one magnetic run in fifty ended in another state."}, "notes": ["The moments are spins alone, and a site's is that within a sphere whose radius is about 0.4 of its atom's shortest bond.", "The values with spin–orbit coupling rest on a further run, with no atom moved and the spins started along c. All the others leave it out.", "The magnetic orders were compared without spin–orbit coupling, which is strong on Rh, and can change which is lowest.", "r²SCAN can give a metal moments that are too large, or that the real one lacks, and can choose the wrong order."], "caution": "Some of these results are doubtful; see the notes after them.", "values": {"magnetic_order": "ferromagnetic", "kind_of_order_is_decided_in_this_method": true, "net_moment_μB_per_formula_unit": 1.77, "magnetisation_T": 0.33, "site_moments_μB": {"Rh": 1.13, "Pt": 0.34}, "spin_polarisation_at_fermi_level_percent": -11, "with_spin_orbit": {"sizes_of_spin_moments_μB": {"Rh": 0.96, "Pt": 0.29}, "net_spin_moment_μB_per_formula_unit": 1.51}, "without_it_on_the_same_k_points": {"sizes_of_spin_moments_μB": {"Rh": 1.13, "Pt": 0.34}, "net_spin_moment_μB_per_formula_unit": 1.76}, "list_of_orders": [{"order": "parallel spins", "energy_meV_per_magnetic_atom": 0}, {"order": "spins opposed in none of the Rh–Rh pairs at 2.77 Å and half at 8.07 Å", "energy_meV_per_magnetic_atom": 8.6}, {"order": "spins opposed in none of the Rh–Rh pairs at 2.77 Å and all at 8.07 Å (0.9 μB on Rh)", "energy_meV_per_magnetic_atom": 16.0}, {"order": "spins opposed in 1/4 of the Rh–Rh pairs at 2.77 Å and none at 8.07 Å (0.6 μB on Rh)", "energy_meV_per_magnetic_atom": 49}]}, "structure": {"cell": {"a": 2.766, "c": 8.071}, "sites": [["Rh", "1a", 0, 0, 0], ["Pt", "2h", 0.5, 0.5, 0.2358], ["Ag", "1b", 0, 0, 0.5]], "relaxed_in": "r²SCAN", "starting_structure": "a calculated one from the Alexandria database"}, "ground_state": {"method": "r²SCAN", "program": "dft", "energy_above_hull_meV_per_atom": 45}, "notes_on_the_results": {"notes": ["By their coarse meshes of k-points, the list's energies can be several meV off.", "The polarisation is averaged over about 0.1 eV, and is negative since it favours the minority spin.", "This is the lowest state found from 12 collinear starts. The list's distances and energies, per Rh, are from rougher runs with fewer k-points, on the structure relaxed from parallel spins. With the two compared states relaxed and with the full k-points, the best other state of short period (spins opposed in none of the pairs at 2.77 Å and all at 8.07 Å) lies 18.0 meV per Rh higher. An order that turns over less often, as with two layers up and two down, or unevenly, as with one spin in four, lies closer to parallel spins, at +10.7 meV per Rh with the full k-points, but isn't counted as the best other state. The list leaves out the state without moments, which lies at +51.", "Spin–orbit coupling takes the ground state's density of states at the Fermi level from 0.78 to 0.96 per eV per atom. So large a change may come from a sharp peak, and is then unreliable."]}}